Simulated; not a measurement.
{"formula": "Fe2Co2Pt3", "space_group": "Cmmm", "property": "magnetic ground state among collinear orders", "method": {"name": "r²SCAN", "program": "dft", "known_error": "On metals of V to Ni other than oxides and halides in our tests, it told rightly whether a magnet has a net moment or is an antiferromagnet in 82 of 96, made strong magnets' net moments 14% too large on average, and gave moments to 13 of 22 that have no magnetic order. Its competing phases and elements may have used any of our builds. Put on one zero, their energies agreed within 0.13 meV per atom in nine of ten, but about one magnetic run in fifty ended in another state."}, "notes": ["The moments are spins alone, and a site's is that within a sphere whose radius is about 0.4 of its atom's shortest bond.", "A label such as Pt1 counts that element's sites, in the structure's order.", "The values with spin–orbit coupling rest on a further run, with no atom moved and the spins started along c. All the others leave it out.", "Moments that are too large can reverse the polarisation's sign, as they do in iron.", "r²SCAN puts the magnetic metals Cr, Fe and Co too low in energy beside many of their compounds, so one that has been made can seem unstable, most of all where that element is among its competing phases.", "In our tests r²SCAN made most magnetic metals' net moments too large, a few by over half. A weak moment can be several times too large, and even a large one may not be real."], "caution": "Some of these results are doubtful; see the notes after them.", "structure": {"cell": {"a": 3.941, "b": 17.749, "c": 2.671}, "sites": [["Fe", "4i", 0, 0.0755, 0], ["Co", "4i", 0, 0.2154, 0], ["Pt", "2c", 0.5, 0, 0.5], ["Pt", "4j", 0, 0.347, 0.5]], "relaxed_in": "r²SCAN", "starting_structure": "a calculated one from the Alexandria database"}, "values": {"magnetic_order": "ferromagnetic", "kind_of_order_is_decided_in_this_method": true, "net_moment_μB_per_formula_unit": 11.4, "magnetisation_T": 1.42, "site_moments_μB": {"Fe": 3.24, "Co": 2.12, "Pt1": 0.38, "Pt2": 0.41}, "spin_polarisation_at_fermi_level_percent": -38, "with_spin_orbit": {"sizes_of_spin_moments_μB": {"Fe": 3.24, "Co": 2.11, "Pt": 0.39}, "net_spin_moment_μB_per_formula_unit": 11.38}, "without_it_on_the_same_k_points": {"sizes_of_spin_moments_μB": {"Fe": 3.24, "Co": 2.12, "Pt": 0.4}, "net_spin_moment_μB_per_formula_unit": 11.43}, "list_of_orders": [{"order": "parallel spins", "energy_meV_per_magnetic_atom": 0}, {"order": "spins opposed in none of the Co–Co pairs at 2.32 Å, none of the Co–Fe pairs at 2.48 Å, none of the Co–Co pairs at 2.67 Å and 1/3 of the Fe–Fe pairs at 2.67 Å", "energy_meV_per_magnetic_atom": 33}, {"order": "spins opposed in half of the Co–Co pairs at 2.32 Å, none of the Co–Fe pairs at 2.48 Å, none of the Co–Co pairs at 2.67 Å and none of the Fe–Fe pairs at 2.67 Å", "energy_meV_per_magnetic_atom": 152}, {"order": "Co opposed to Fe (spins opposed in none of the Co–Co pairs at 2.32 Å, all of the Co–Fe pairs at 2.48 Å, none of the Co–Co pairs at 2.67 Å and none of the Fe–Fe pairs at 2.67 Å)", "energy_meV_per_magnetic_atom": 191}, {"order": "spins opposed in all of the Co–Co pairs at 2.32 Å, none of the Co–Fe pairs at 2.48 Å, none of the Co–Co pairs at 2.67 Å and none of the Fe–Fe pairs at 2.67 Å", "energy_meV_per_magnetic_atom": 193}]}, "ground_state": {"method": "r²SCAN", "program": "dft", "energy_above_hull_meV_per_atom": 64}, "notes_on_the_results": {"notes": ["By their coarse meshes of k-points, the list's energies can be several meV off.", "The polarisation is averaged over about 0.1 eV, and is negative since it favours the minority spin.", "This is the lowest state found from 26 collinear starts. The list's distances and energies, per Fe or Co atom, are from rougher runs with fewer k-points, on the structure relaxed from parallel spins. With the two compared states relaxed and with the full k-points, the best other state lies 33 meV per Fe or Co atom higher. The list leaves out further states, from +163 up."]}}